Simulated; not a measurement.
{"formula": "Ni15CuAl4", "space_group": "P4/mmm", "property": "orbital make-up of the electronic states", "method": {"name": "r²SCAN, with Löwdin's projections of the states", "program": "our DFT code", "known_error": "In our tests on 61 crystals, our DFT code and VASP agreed within 0.05 eV on a centre and 1 point on a share nine times in ten, but another choice of orbitals often changes a share by 10 to 60% of itself, and typically moves a centre by 0.1 eV, or by 0.3 for an early metal's d and 0.7 for a metal's p."}, "notes": ["Our DFT code projects the states on free atoms' orbitals, made orthogonal by Löwdin's method, and our own script averages over energy, so counts and shares are approximate.", "A shell's centre is the mean energy of the middle 80% of its filled states, over all its element's atoms, and its marks are the means around their 10% and 90% points. Its count includes its share of the bonds, so a formally empty shell has one too.", "Energies are from the Fermi level, and states are counted down to −12 eV, or −17 for Al 3p. A shell may have gaps between its marks, so its centre is a mean and needn't be a level. Weight in a distant band can pull a mark far out, and the centre too.", "Densities of states are of both spins, and are converged to about 5%, except beside narrow peaks and in dips. Those at the Fermi level are averaged over about 0.1 eV, so beside a steep edge they take in its tail.", "The rest of the states lies in shells that aren't named, such as most elements' outer s, or in no orbital, as between the atoms. Most metals' empty p shells aren't projected on, so their neighbours' counts and shares take in part of that weight.", "The remaining notes are on the crystal's structure and ground state.", "r²SCAN can give a metal moments that are too large, or that the real one lacks, and can choose the wrong order."], "values": {"filled_shells": {"Ni 3d": {"electrons_per_atom": 8.9, "centre_eV": -2.06, "lower_mark_eV": -3.9, "upper_mark_eV": -0.7}, "Cu 3d": {"electrons_per_atom": 9.7, "centre_eV": -3.09, "lower_mark_eV": -4.4, "upper_mark_eV": -1.2}, "Al 3p": {"electrons_per_atom": 2.4, "centre_eV": -4.37, "lower_mark_eV": -7.4, "upper_mark_eV": -1.8}}, "states_at_the_fermi_level_per_eV_per_atom": 0.61, "mean_states_per_eV_per_atom_in_ranges_from_the_fermi_level": {"−1.5 to 0 eV": 1.86, "−0.3 to 0 eV": 0.59, "0 to 0.3 eV": 0.71, "0 to 1.5 eV": 0.44}, "shares_at_the_fermi_level_percent": {"Ni 3d": 79, "Al 3p": 5, "Cu 3d": 3, "the rest": 14}, "states_at_the_fermi_level_per_eV_per_atom_of_its_element": {"Ni 3d": 0.64, "Cu 3d": 0.35, "Al 3p": 0.14}}, "structure": {"cell": {"a": 3.522, "c": 17.601}, "sites": [["Ni", "1a", 0, 0, 0], ["Ni", "2e", 0, 0.5, 0.5], ["Ni", "2g", 0, 0, 0.1993], ["Ni", "2g", 0, 0, 0.3997], ["Ni", "4i", 0, 0.5, 0.0989], ["Ni", "4i", 0, 0.5, 0.2993], ["Cu", "1c", 0.5, 0.5, 0], ["Al", "2h", 0.5, 0.5, 0.1989], ["Al", "2h", 0.5, 0.5, 0.3999]], "relaxed_in": "r²SCAN", "starting_structure": "a calculated one from the Alexandria database"}, "ground_state": {"method": "r²SCAN", "program": "our DFT code", "energy_above_hull_meV_per_atom": 16, "magnetic_order": "ferromagnetic"}, "notes_on_the_results": {"notes": ["Within 1.5 eV of the Fermi level the density of states, per eV and atom and averaged over about 0.1 eV, is highest (2.86) at −1.30 eV. It stays above half of that from −2.18 to −0.53 eV, which reaches beyond those 1.5 eV. Within 1.5 eV of the Fermi level it is lowest (0.26) at +1.00 eV."]}, "run_times": {"this_property": ["Our DFT code, r²SCAN single point with density of states (20 atoms, 300 k-points, 1,444-point k-mesh for the density of states, spin-polarised): 1.9 min on 16 vCPUs (Intel Xeon)."]}}